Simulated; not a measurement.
{"formula": "BaGe2S5", "space_group": "Fd-3m", "property": "electronic permittivity and Born charges", "method": {"name": "HSE06 perturbation theory, with the ions held, on the structure from r²SCAN+rVV10", "program": "dft", "known_error": "In our tests of HSE06 on 19 crystals without moments, the electronic permittivity was typically 2% from the measured one, and at worst 35% too low."}, "notes": ["Those differ slightly, which adds to the error of any difference between the runs, and can by itself fail a check.", "The indices and the reflectance, at normal incidence, hold well below the gap and above the vibrations, and the polarisability is by Clausius and Mossotti's relation.", "Tensors have x along a and y in the plane of a and b, and a Born tensor is that of the atom at its site's listed position, with a row for each direction of the field. An element's sites are numbered in the structure's order.", "The remaining notes are on the crystal's structure and ground state.", "The gap in r²SCAN+rVV10 is typically 20 to 30% too narrow, by our tests."], "caution": "Some of these results are doubtful; see the notes after them.", "structure": {"origin_choice": 2, "cell": {"a": 14.936}, "sites": [["Ba", "16c", 0, 0, 0], ["Ge", "32e", 0.2913, 0.2913, 0.2913], ["S", "32e", 0.2083, 0.2083, 0.2083], ["S", "48f", 0.4501, 0.125, 0.125]], "relaxed_in": "r²SCAN+rVV10", "starting_structure": "a measured one from the Crystallography Open Database"}, "values": {"electronic_permittivity": 4.56, "refractive_index": 2.14, "principal_refractive_indices": [2.136, 2.136, 2.136], "birefringence": 0.0, "reflectance_below_the_gap": 0.131, "electronic_polarisability_Å3_per_formula_unit": 27.0, "electronic_permittivity_tensor": [[4.56, 0, 0], [0, 4.56, 0], [0, 0, 4.56]], "born_charges_e": [{"site": "Ba", "mean": 3.11, "tensor": [[3.11, -0.15, -0.15], [-0.15, 3.11, -0.15], [-0.15, -0.15, 3.11]]}, {"site": "Ge", "mean": 2.46, "tensor": [[2.46, 0.22, 0.22], [0.22, 2.46, 0.22], [0.22, 0.22, 2.46]]}, {"site": "S1", "mean": -1.95, "tensor": [[-1.95, -0.41, -0.41], [-0.41, -1.95, -0.41], [-0.41, -0.41, -1.95]]}, {"site": "S2", "mean": -1.37, "tensor": [[-1.45, 0, 0], [0, -1.33, 0.73], [0, 0.73, -1.33]]}]}, "ground_state": {"method": "r²SCAN+rVV10", "program": "dft", "energy_above_hull_meV_per_atom": 0, "magnetic_order": "none"}, "notes_on_the_results": {"notes": ["The field's k-mesh was a little too coarse. So HSE06's response is corrected by two thirds of the change that r²SCAN shows from that mesh to a converged one, since HSE06's electronic permittivity changed by about that share in our tests. Uncorrected, the mean electronic permittivity is 4.50.", "The structure's stability wasn't tested in HSE06. In r²SCAN+rVV10 a vibration at Γ is imaginary, at 27i cm⁻¹."]}, "run_times": {"this_property": ["HSE06 single point (32 atoms, 2×2×2 k-mesh): 24 s on 16 vCPUs (AMD EPYC).", "HSE06 DFPT permittivity and Born charges with their ground state (32 atoms, 2×2×2 k-mesh): 6.7 min on 32 vCPUs (AMD EPYC).", "r²SCAN DFPT permittivity and Born charges with their ground state (32 atoms, 2×2×2 k-mesh): 55 s on 16 vCPUs (AMD EPYC).", "r²SCAN DFPT permittivity and Born charges with their ground state (32 atoms, 3×3×3 k-mesh, 3×3×3 k-mesh for the density and further k-points of its own for the field's response): 44 s on 16 vCPUs (AMD EPYC).", "Together these used 4.1 vCPU-hours."]}}